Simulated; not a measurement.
{"material": "GaSe-type GaInS₂ (S–Ga–In–S from the bottom) on GaSe, parallel", "series": ["One layer on GaSe, parallel, on a common lattice: the upper layer changes", "GaSe-type GaInS₂ (S–Ga–In–S from the bottom) on one layer, parallel, on a common lattice: the lower layer changes"], "method": "Plane-wave PAW DFT in VASP, with static nuclei and a dipole correction, for a free-standing stack. It's relaxed in r²SCAN+rVV10 at 480 eV and 12×12 k-points, and again in each of rev-vdW-DF2, optB86b-vdW and LDA, on that method's own lattice. The layers are strained to one lattice, at which their tensions cancel, so there is no moiré. HSE06-D3(BJ) gives single points on the r²SCAN+rVV10 structures, at 350 eV and 9×9 k-points. Levels are generalised Kohn–Sham ones, on the mesh and the lines of symmetry, or for HSE06 on its mesh and at the main method's edges and valleys. Spin–orbit coupling is left out unless it's named, and starts with spin were tried in r²SCAN+rVV10. Each layer's type of structure is assumed, and it may never have been made in that form. The whole upper layer is shifted along the cell's long diagonal, and at each shift only its mean place in the plane is held. Each stacking keeps its symmetry, which in the hollows is threefold. Barriers and stresses are read from a Fourier series through those energies and slopes. Real bilayers switch by moving their walls, so the barrier gives no coercive field. The FFT grids are set by hand, so that compared runs share them, and VASP warns wherever one is under its accurate size.", "definitions": "In the eclipsed stacking the facing anions lie over each other, and the hollow ones are a third and two thirds of the cell's long diagonal from it. A stacking's letters are its planes' sites from the bottom, with capitals for the anions and a space between layers. Two layers are parallel if the sites run the same way from the first plane of each to its second. The binding energy is against the layers alone on the same lattice, per area of one interface, and a spacing is between the facing planes of atoms. The potential's step is the electrostatic potential in the vacuum above less that below, and so is positive where the dipole points up. An electron's vacuum level is that much higher below than above. The polarisation is the dipole per area, which is ε₀ times the step. The moved electrons are those that cross the middle of a gap as the layers are put together.", "known_errors": ["Against measurements, r²SCAN+rVV10's mean absolute error, as a share of their mean, is 16% for the steps of BN's and four dichalcogenides' parallel stacks of 2 to 6 layers (chiefly Wang et al., arXiv:2108.07659, and Cao et al., arXiv:2407.20303; 14 values, mostly too low; 18% in changes between like cases, with 13 of 16 the right way; mark met); 2.8% for a BN bilayer's steps up to 1.7 GPa (arXiv:2609.30491; 5 values, mostly too high; 13% in changes between like cases, with 10 of 10 the right way; mark met); 6% for the splittings at K between the layers of WSe₂ (2 values; 36% in changes between like cases, with 1 of 1 the right way; mark met); 7% for bilayers' shear modes (10 values, mostly too low; 29% in changes between like cases, with 4 of 4 the right way; mark met); 6% for their breathing modes (7 values, mostly too low; 48% in changes between like cases, with 5 of 5 the right way; mark met); 51% for a shear wall's width in WS₂ (Weston et al., arXiv:1911.12664, who don't define it; 1 value, too high; mark missed); 0.3% for hexagonal layers' lattice constants, against their bulk crystals' (11 values, mostly too high; 2.2% in changes between like cases, with 53 of 53 the right way; mark met); 1.6% for the distances between layers' middles, against their bulk crystals' (13 values, mostly too high; 3.4% in changes between like cases, with 67 of 67 the right way; mark met). The marks are our own, and were set beforehand.", "Barriers and binding energies weren't checked against measurements. In an early sample of these bilayers, the bridge's energy differs from the RPA's by 6% (40 cases, and 30% at worst) in r²SCAN+rVV10, and by 77% (40 cases, mostly above, and 124% at worst) in HSE06-D3(BJ). Neither the RPA nor HSE06-D3(BJ) has its own spacings, on which that energy depends steeply.", "The LDA has no long-range dispersion. Its binding energies in an early sample of bilayers differ from r²SCAN+rVV10's by 34% (144 cases, mostly below, and 50% at worst).", "In an early sample, Quantum ESPRESSO differs from VASP by 7% (47 cases, mostly below, and at worst −9.9 against +1.9 mV) in the step, and 11% (56 cases, mostly below, and 18% at worst) in the bridge's energy. Each such percentage is the sum of the differences' sizes over the sum of the values'. A later case can differ by more than the sample's worst.", "A Janus layer's own step differs between the codes through Quantum ESPRESSO's potentials, which were made for PBE. In one MoSSe layer its step is 11% under VASP's with PseudoDojo's and 5% over with SG15's, while harder potentials move VASP's by under 2%.", "Band edges and gaps weren't checked against measurements. These methods' gaps, HSE06's included, are usually under a free layer's quasiparticle gap."], "layers_from_the_bottom": [{"layer": "GaSe", "structure": "of GaSe's type", "r²SCAN+rVV10": {"own_lattice_constant_A": 3.751, "strain_percent": -0.54, "size_of_its_own_step_V": 0.0}}, {"layer": "GaSe-type GaInS₂ (S–Ga–In–S from the bottom)", "structure": "of GaSe's type", "r²SCAN+rVV10": {"own_lattice_constant_A": 3.709, "strain_percent": 0.57, "size_of_its_own_step_V": 0.378}}], "symmetry": "The two hollow stackings aren't related by symmetry, so they can differ in energy, and their dipoles needn't be opposite.", "lattice_constant_A": {"r²SCAN+rVV10": 3.731, "rev-vdW-DF2": 3.759, "optB86b-vdW": 3.749, "LDA": 3.684}, "binding_energy_in_the_lower_hollow_meV_per_A2": {"r²SCAN+rVV10": 14.97, "LDA": 9.06}, "stackings": {"first hollow": {"sites": "AbbA BccB", "spacing_A": {"r²SCAN+rVV10": 3.212, "rev-vdW-DF2": 3.127, "optB86b-vdW": 3.126, "LDA": 3.003}, "potential's_step_mV": {"r²SCAN+rVV10": -407.6, "rev-vdW-DF2": -364.2, "optB86b-vdW": -376.6, "LDA": -421.0, "HSE06-D3(BJ)": -414.8}, "upward_force_left_on_the_upper_layer_eV_per_A_per_cell": {"HSE06-D3(BJ)": -0.072}, "electrons_moved_up_1e12_per_cm2": {"r²SCAN+rVV10": [1.1]}, "shear_mode_of_rigid_layers_per_cm": {"r²SCAN+rVV10": 14.4, "rev-vdW-DF2": 14.7, "optB86b-vdW": 14.9, "LDA": 15.9}, "breathing_mode_of_rigid_layers_per_cm": {"r²SCAN+rVV10": 25.8, "rev-vdW-DF2": 26.2, "optB86b-vdW": 26.4, "LDA": 26.6}, "gap_eV": {"r²SCAN+rVV10": 1.808, "rev-vdW-DF2": 1.234, "rev-vdW-DF2 with spin–orbit coupling": 1.203, "optB86b-vdW": 1.309, "LDA": 1.429, "HSE06": 2.259}, "valence_and_conduction_edges_against_the_vacuum_above_eV": {"r²SCAN+rVV10": [-6.296, -4.489], "rev-vdW-DF2": [-6.192, -4.959], "rev-vdW-DF2 with spin–orbit coupling": [-6.159, -4.956], "optB86b-vdW": [-6.177, -4.867], "LDA": [-6.184, -4.755], "HSE06": [-6.569, -4.311]}, "their_places": {"r²SCAN+rVV10": ["0.14 of the way from Γ to K, with 70% and 30% on the layers from the bottom", "Γ, with 9% and 91% on the layers from the bottom"], "rev-vdW-DF2 with spin–orbit coupling": ["0.14 of the way from Γ to K, with 69% and 31% on the layers from the bottom", "Γ, with 15% and 85% on the layers from the bottom"], "HSE06": ["0.14 of the way from Γ to K, with 71% and 29% on the layers from the bottom", "Γ, with 9% and 91% on the layers from the bottom"]}}, "second hollow": {"sites": "AbbA CaaC", "energy_over_the_first_hollow_meV_per_cell": {"r²SCAN+rVV10": 0.72, "rev-vdW-DF2": 1.74, "optB86b-vdW": 1.71, "LDA": 1.69, "HSE06-D3(BJ)": 0.97}, "spacing_A": {"r²SCAN+rVV10": 3.224, "rev-vdW-DF2": 3.152, "optB86b-vdW": 3.151, "LDA": 3.026}, "potential's_step_mV": {"r²SCAN+rVV10": -390.9, "rev-vdW-DF2": -334.8, "optB86b-vdW": -347.8, "LDA": -376.4, "HSE06-D3(BJ)": -404.8}, "upward_force_left_on_the_upper_layer_eV_per_A_per_cell": {"HSE06-D3(BJ)": -0.074}, "electrons_moved_up_1e12_per_cm2": {"r²SCAN+rVV10": [0.09]}, "shear_mode_of_rigid_layers_per_cm": {"r²SCAN+rVV10": 14.1, "rev-vdW-DF2": 14.1, "optB86b-vdW": 14.2, "LDA": 15.2}, "breathing_mode_of_rigid_layers_per_cm": {"r²SCAN+rVV10": 26.0, "rev-vdW-DF2": 26.0, "optB86b-vdW": 26.2, "LDA": 26.6}, "gap_eV": {"r²SCAN+rVV10": 1.808, "rev-vdW-DF2": 1.234, "rev-vdW-DF2 with spin–orbit coupling": 1.208, "optB86b-vdW": 1.31, "LDA": 1.423, "HSE06": 2.262}, "valence_and_conduction_edges_against_the_vacuum_above_eV": {"r²SCAN+rVV10": [-6.288, -4.48], "rev-vdW-DF2": [-6.179, -4.945], "rev-vdW-DF2 with spin–orbit coupling": [-6.15, -4.942], "optB86b-vdW": [-6.164, -4.854], "LDA": [-6.163, -4.74], "HSE06": [-6.566, -4.305]}, "their_places": {"r²SCAN+rVV10": ["0.14 of the way from Γ to K, with 70% and 30% on the layers from the bottom", "Γ, with 10% and 90% on the layers from the bottom"], "rev-vdW-DF2 with spin–orbit coupling": ["0.14 of the way from Γ to K, with 70% and 30% on the layers from the bottom", "Γ, with 16% and 84% on the layers from the bottom"], "HSE06": ["0.14 of the way from Γ to K, with 72% and 28% on the layers from the bottom", "Γ, with 10% and 90% on the layers from the bottom"]}}, "bridge": {"sites": "midway between the hollows", "energy_over_the_first_hollow_meV_per_cell": {"r²SCAN+rVV10": 15.44, "LDA": 16.9, "HSE06-D3(BJ)": 22.39}, "spacing_A": {"r²SCAN+rVV10": 3.342, "LDA": 3.159}, "potential's_step_mV": {"r²SCAN+rVV10": -388.1, "LDA": -383.0, "HSE06-D3(BJ)": -399.2}, "upward_force_left_on_the_upper_layer_eV_per_A_per_cell": {"HSE06-D3(BJ)": -0.072}}, "eclipsed": {"sites": "AbbA AbbA", "energy_over_the_first_hollow_meV_per_cell": {"r²SCAN+rVV10": 70.9, "optB86b-vdW": 74.64, "LDA": 62.53, "HSE06-D3(BJ)": 105.92}, "spacing_A": {"r²SCAN+rVV10": 3.906, "rev-vdW-DF2": 3.803, "optB86b-vdW": 3.794, "LDA": 3.773}, "potential's_step_mV": {"r²SCAN+rVV10": -362.6, "rev-vdW-DF2": -297.4, "optB86b-vdW": -310.6, "LDA": -346.2, "HSE06-D3(BJ)": -375.8}, "upward_force_left_on_the_upper_layer_eV_per_A_per_cell": {"HSE06-D3(BJ)": -0.067}}}, "sliding_between_the_hollows": {"change_in_the_step_from_the_first_to_the_second_mV": {"r²SCAN+rVV10": 16.7, "rev-vdW-DF2": 29.3, "optB86b-vdW": 28.8, "LDA": 44.6, "HSE06-D3(BJ)": 10.0}, "half_the_change_in_polarisation_pC_per_m": {"r²SCAN+rVV10": 0.074, "rev-vdW-DF2": 0.13, "optB86b-vdW": 0.127, "LDA": 0.197, "HSE06-D3(BJ)": 0.044}, "methods_agree_on_that_change's_sign": "yes", "methods_agree_on_the_lower_hollow": "yes", "barrier_from_the_lower_hollow_meV_per_cell": {"r²SCAN+rVV10": 15.44, "LDA": 16.9}, "barrier_from_the_lower_hollow_meV_per_A2": {"r²SCAN+rVV10": 1.281, "LDA": 1.438}, "barrier_from_the_higher_hollow_meV_per_cell": {"r²SCAN+rVV10": 14.72, "LDA": 15.21}, "largest_shear_stress_out_of_the_lower_hollow_MPa": {"r²SCAN+rVV10": 299.0, "optB86b-vdW": 313.0, "LDA": 345.0}}, "r²SCAN+rVV10_along_the_long_diagonal": {"shift_from_the_eclipsed_stacking_A": [0.0, 1.077, 2.154, 2.692, 3.231, 3.769, 4.308, 5.385], "energy_meV_per_cell": [70.9, 45.0, 0.0, 8.74, 15.44, 9.05, 0.72, 44.98], "spacing_A": [3.906, 3.604, 3.212, 3.28, 3.342, 3.288, 3.224, 3.605], "potential's_step_mV": [-362.6, -374.7, -407.6, -399.8, -388.1, -389.0, -390.9, -372.5]}, "r²SCAN+rVV10_structure_in_the_first_hollow": {"cell_A": [[3.2308, -1.8653, 0.0], [3.2308, 1.8653, 0.0], [0.0, 0.0, 27.0]], "fractional_positions": {"Se": "0.0000 0.0000 0.2616; 0.0000 0.0000 0.4385", "Ga": "0.3333 0.3333 0.3050; 0.3333 0.3333 0.3951; 0.6667 0.6667 0.5950", "S": "0.3333 0.3333 0.5575; 0.3333 0.3333 0.7384", "In": "0.6667 0.6667 0.6920"}}, "run_times": ["r²SCAN+rVV10 relaxation in VASP, 8 runs (4 atoms): 168 to 598 s each on 8 vCPUs (AMD EPYC, Intel Xeon).", "r²SCAN+rVV10 relaxation in VASP, 7 runs (4 to 8 atoms): 334 to 908 s each on 16 vCPUs (AMD EPYC).", "r²SCAN+rVV10 relaxation in VASP, 6 runs (8 atoms): 687 to 1,057 s each on 32 vCPUs (AMD EPYC, Intel Xeon).", "r²SCAN+rVV10 single point and bands in VASP, 2 runs (8 atoms): 261 to 306 s each on 32 vCPUs (AMD EPYC).", "r²SCAN+rVV10 single points in VASP, 2 runs (8 atoms): 1,160 to 1,213 s each on 16 vCPUs (AMD EPYC).", "rev-vdW-DF2 relaxation in VASP, 13 runs (4 to 8 atoms): 81 to 607 s each on 8 vCPUs (AMD EPYC, Intel Xeon).", "rev-vdW-DF2 relaxation in VASP, 5 runs (8 atoms): 330 to 619 s each on 16 vCPUs (AMD EPYC, Intel Xeon).", "rev-vdW-DF2 single point and bands in VASP, 2 runs (8 atoms): 267 to 314 s each on 16 vCPUs (AMD EPYC, Intel Xeon).", "rev-vdW-DF2 single point and bands with spin–orbit coupling in VASP, 2 runs (8 atoms): 486 to 1,001 s each on 32 vCPUs (AMD EPYC, Intel Xeon).", "rev-vdW-DF2 single points in VASP, 2 runs (8 atoms): 497 to 666 s each on 8 vCPUs (AMD EPYC, Intel Xeon).", "optB86b-vdW relaxation in VASP, 13 runs (4 to 8 atoms): 68 to 757 s each on 8 vCPUs (AMD EPYC, Intel Xeon).", "optB86b-vdW relaxation in VASP, 5 runs (8 atoms): 385 to 567 s each on 16 vCPUs (AMD EPYC, Intel Xeon).", "optB86b-vdW single point and bands in VASP, 2 runs (8 atoms): 348 to 417 s each on 16 vCPUs (AMD EPYC).", "optB86b-vdW single points in VASP, 2 runs (8 atoms): 724 to 785 s each on 8 vCPUs (AMD EPYC).", "LDA relaxation in VASP, 13 runs (4 to 8 atoms): 46 to 922 s each on 8 vCPUs (AMD EPYC, Intel Xeon).", "LDA relaxation in VASP, 5 runs (8 atoms): 259 to 460 s each on 16 vCPUs (AMD EPYC).", "LDA single point and bands in VASP, 2 runs (8 atoms): 216 to 244 s each on 16 vCPUs (AMD EPYC).", "LDA single points in VASP, 2 runs (8 atoms): 655 to 873 s each on 8 vCPUs (AMD EPYC).", "HSE06-D3(BJ) single point in VASP, 4 runs (8 atoms): 2,035 to 2,475 s each on 32 vCPUs (AMD EPYC, Intel Xeon).", "r²SCAN+rVV10 single points with spin in VASP, 2 runs (8 atoms): 1,006 to 1,064 s each on 16 vCPUs (AMD EPYC).", "r²SCAN+rVV10 single points of the layers, together and alone, in VASP, 2 runs (8 atoms): 403 to 405 s each on 16 vCPUs (AMD EPYC, Intel Xeon)."]}